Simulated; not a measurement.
{"formula": "Lu3SCl7", "space_group": "P3m1", "property": "spin–orbit splittings at the band edges", "method": {"name": "r²SCAN with spin–orbit coupling", "program": "dft", "known_error": "In our tests on 11 semiconductors with no atom heavier than tellurium, r²SCAN's split-off energies were typically 5% under the measured ones (in Carrier and Wei, arXiv:cond-mat/0403409), while its gaps are usually too narrow, and its spin splittings have had only one test against measurement (Sakano et al., arXiv:1205.3005)."}, "notes": ["The bands, and so the gap, were made self-consistent with spin–orbit coupling, with no atom moved.", "Coordinates of k are in the reciprocal axes of the conventional cell.", "The remaining notes are on the crystal's structure and ground state.", "The gap of a halide in r²SCAN+rVV10 is typically 25 to 35% too narrow, by our tests."], "values": {"r²SCAN_gap_without_the_coupling_eV": 4.15, "r²SCAN_gap_with_the_coupling_eV": 4.12, "valence_top_at": "near k = (0.12, 0.08, 0)", "conduction_bottom_at": "Γ", "valence_spin_splitting_meV": 3, "conduction_spin_splitting_meV": 0, "conduction_spin_splitting_coefficient_α_eV_Å": "under 0.05"}, "structure": {"cell": {"a": 7.649, "c": 5.896}, "sites": [["Lu", "3d", 0.1609, 0.8391, 0], ["S", "1a", 0, 0, 0.2411], ["Cl", "1b", "1/3", "2/3", 0.7459], ["Cl", "3d", 0.4927, 0.5073, 0.2304], ["Cl", "3d", 0.8379, 0.1621, 0.751]], "relaxed_in": "r²SCAN+rVV10", "starting_structure": "a calculated one, made by putting other elements into a structure from the Materials Project or the Crystallography Open Database and relaxing it with the learned potential PET-OMat"}, "ground_state": {"method": "r²SCAN+rVV10", "program": "dft", "energy_above_hull_meV_per_atom": 36, "magnetic_order": "none"}, "notes_on_the_results": {"notes": ["Without the coupling, the conduction edge at Γ has three levels within 298 meV. With it, the second pair of levels there lies 21 meV higher than the first, and the third 307 meV higher. The closest fit to one threefold level has a split-off energy of 31 meV. That doesn't count as a value, since unrelated levels can fit so small an energy by chance.", "Without the coupling, the valence edge isn't a threefold level that lies clear of the other bands, so it gets no split-off energy.", "Spins at the valence edge: the band's two branches lie 3.4 meV apart. The edge lies 0.172 Å⁻¹ from Γ, where time reversal makes them meet, and 8.9 meV higher than the band there. That is more than the splitting, so the edge has been moved by something else, and no linear coefficient describes it.", "Spins at the conduction edge: the band's two branches lie within 1 meV of each other. Near Γ they have no splitting that is linear in k, or one with a coefficient under 0.05 eV Å. The fit gives about 0.019, which is too small to be resolved here."]}, "run_times": {"this_property": ["r²SCAN single point, 2 runs (11 atoms): 6 s (36 k-points) and 11 s (175 k-points) on 4 vCPUs (AMD EPYC).", "r²SCAN single point with band energies, 2 runs (11 atoms, 36 k-points): 8 s (bands at 18 k-points) and 14 s (bands at 55 k-points) on 4 vCPUs (AMD EPYC).", "r²SCAN+SOC single point with band energies (11 atoms, 36 k-points, with a search for the band edges over many further k-points): 36 s on 16 vCPUs (Intel Xeon).", "Together these used 12 vCPU-minutes."]}}